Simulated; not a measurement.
{"formula": "Sr3Pd2Zn", "space_group": "Pnma", "property": "Bader charges", "method": {"name": "r²SCAN, with Bader's analysis of the density", "program": "our DFT code", "known_error": "In our tests on over 100 crystals, our DFT code's and VASP's mean charges of an element differed by 0.01 e in the median, and by about 0.3 e at most, in perchlorates, where our DFT code's match a calculation with all the electrons."}, "notes": ["Sites are numbered by element in the order of the structure's list, and are given only where an element's atoms differ by 0.05 e or more.", "A Bader charge is not an oxidation state: in a salt it's usually smaller, and in an alloy it also counts how the atoms share the space.", "Our own script averages the atoms' charges, and gives any maximum of the density on a bond between two like atoms of a non-metal or metalloid to those atoms.", "Electrons between the atoms, as in an electride, count as an atom's unless the density has a maximum there."], "values": {"mean_charges_e": {"Sr": 1.25, "Pd": -1.69, "Zn": -0.39}, "charges_of_unlike_sites_e": {"Pd1": -1.83, "Pd2": -1.54}, "mean_basin_volumes_Å3": {"Sr": 23.0, "Pd": 40.4, "Zn": 23.5}}, "structure": {"cell": {"a": 12.391, "b": 4.416, "c": 12.683}, "sites": [["Sr", "4c", 0.0622, 0.25, 0.1208], ["Sr", "4c", 0.1984, 0.25, 0.8074], ["Sr", "4c", 0.3786, 0.25, 0.0573], ["Pd", "4c", 0.3005, 0.25, 0.4817], ["Pd", "4c", 0.4627, 0.25, 0.8185], ["Zn", "4c", 0.1274, 0.25, 0.3684]], "relaxed_in": "r²SCAN", "starting_structure": "a calculated one from the Alexandria database"}, "ground_state": {"method": "r²SCAN", "program": "our DFT code", "energy_above_hull_meV_per_atom": 10, "magnetic_order": "none"}, "run_times": {"this_property": ["Our DFT code, r²SCAN single point with Bader charges (24 atoms, 126 k-points): 58 s on 16 vCPUs (Intel Xeon)."]}}